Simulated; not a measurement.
{"formula": "C18H12", "space_group": "C2/c", "property": "spin–orbit splittings at the band edges", "method": {"name": "r²SCAN with spin–orbit coupling", "program": "dft", "known_error": "In our tests on 11 semiconductors with no atom heavier than tellurium, r²SCAN's split-off energies were typically 5% under the measured ones (in Carrier and Wei, arXiv:cond-mat/0403409), while its gaps are usually too narrow, and its spin splittings have had only one test against measurement (Sakano et al., arXiv:1205.3005)."}, "notes": ["The bands, and so the gap, were made self-consistent with spin–orbit coupling, with no atom moved.", "The crystal has an inversion, which with time reversal keeps every level twofold, so no band's spins are split.", "Coordinates of k are in the reciprocal axes of the conventional cell.", "The remaining notes are on the crystal's structure and ground state.", "In a crystal of molecules, the gap in r²SCAN+rVV10 was typically 35 to 45% narrower than by G₀W₀ in our tests."], "values": {"r²SCAN_gap_without_the_coupling_eV": 2.54, "r²SCAN_gap_with_the_coupling_eV": 2.54, "valence_top_at": "zone-boundary point k = (1, 0, 0)", "conduction_bottom_at": "Γ", "valence_spin_splitting_meV": 0, "valence_spin_splitting_coefficient_α_eV_Å": 0, "conduction_spin_splitting_meV": 0, "conduction_spin_splitting_coefficient_α_eV_Å": 0}, "measured": ["Measured: optical gap 3.3 eV (20 K, transmission EELS)."], "structure": {"cell": {"a": 22.443, "b": 6.071, "c": 8.125, "beta": 97.29}, "sites": [["C", "8f", 0.0502, 0.1893, 0.0891], ["C", "8f", 0.0769, 0.3573, 0.0118], ["C", "8f", 0.0846, 0.0078, 0.1518], ["C", "8f", 0.1386, 0.3494, 0.9941], ["C", "8f", 0.145, -0.0038, 0.136], ["C", "8f", 0.1661, 0.4772, 0.4144], ["C", "8f", 0.1738, 0.1656, 0.0569], ["C", "8f", 0.2258, 0.4822, 0.399], ["C", "8f", 0.237, 0.1611, 0.0391], ["H", "8f", 0.0026, 0.1945, 0.101], ["H", "8f", 0.0511, 0.4989, 0.9619], ["H", "8f", 0.0638, 0.1245, 0.7138], ["H", "8f", 0.1388, 0.3387, 0.3662], ["H", "8f", 0.17, 0.1464, 0.6858], ["H", "8f", 0.2451, 0.346, 0.3382]], "relaxed_in": "r²SCAN+rVV10", "starting_structure": "a measured one from the Crystallography Open Database"}, "ground_state": {"method": "r²SCAN+rVV10", "program": "dft", "energy_above_hull_meV_per_atom": 136, "magnetic_order": "none"}, "notes_on_the_results": {"notes": ["Without the coupling, neither edge is a threefold level that lies clear of the other bands, so no split-off energy is given."]}, "run_times": {"this_property": ["r²SCAN single point, 2 runs (60 atoms): 6 s (80 k-points) and 9 s (25 k-points) on 16 vCPUs.", "r²SCAN single point with band energies, 2 runs (60 atoms, 25 k-points): 5 s (bands at 21 k-points) and 33 s (bands at 74 k-points) on 16 vCPUs.", "r²SCAN+SOC single point with band energies (60 atoms, 25 k-points, with a search for the band edges over many further k-points): 12 s on 16 vCPUs (AMD EPYC).", "Together these used 17 vCPU-minutes."]}}